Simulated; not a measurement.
{"formula": "Y2NiRu3", "space_group": "R-3m", "property": "Bader charges", "method": {"name": "r²SCAN, with Bader's analysis of the density", "program": "our DFT code", "known_error": "In our tests on over 100 crystals, our DFT code's and VASP's mean charges of an element differed by 0.01 e in the median, and by about 0.3 e at most, in perchlorates, where our DFT code's match a calculation with all the electrons."}, "notes": ["A Bader charge is not an oxidation state: in a salt it's usually smaller, and in an alloy it also counts how the atoms share the space.", "Our own script averages the atoms' charges, and gives any maximum of the density on a bond between two like atoms of a non-metal or metalloid to those atoms.", "Electrons between the atoms, as in an electride, count as an atom's unless the density has a maximum there."], "values": {"mean_charges_e": {"Y": 1.59, "Ni": -0.57, "Ru": -0.87}, "mean_basin_volumes_Å3": {"Y": 14.3, "Ni": 15.1, "Ru": 19.4}}, "structure": {"cell": {"a": 5.214, "c": 12.998}, "sites": [["Y", "6c", 0, 0, 0.377], ["Ni", "3a", 0, 0, 0], ["Ru", "9d", 0.5, 0, 0.5]], "relaxed_in": "r²SCAN", "starting_structure": "a calculated one from the Materials Project"}, "ground_state": {"method": "r²SCAN", "program": "our DFT code", "energy_above_hull_meV_per_atom": 0, "magnetic_order": "none"}, "run_times": {"this_property": ["Our DFT code, r²SCAN single point with Bader charges (6 atoms, 1,024 k-points): 17 s on 4 vCPUs (AMD EPYC)."]}}